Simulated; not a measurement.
{"subject": "Segregation of P in place of Ni to the coincidence interface of Si-terminated NiSi2(111) with Ti-terminated TiN(111)", "series": ["Guests in place of Ni at the coincidence interface of Si-terminated NiSi2(111) with Ti-terminated TiN(111), in which the guest changes", "P in place of Ni at the interfaces of NiSi2 (fluorite), in which the other material or the faces that meet changes"], "method": "Plane-wave PAW r²SCAN, at a cutoff of 510 eV, with no spin–orbit coupling, zero-point energy or entropy. The periodic cell has 189 sites and one guest for every 0.88 nm² of the interface, 10.1 Å from its images. Its size is fixed, and its second interface, whose atoms are held, is 16.0 Å away across the NiSi2. The learned potential PET-MAD proposed forms at the interface from 30 starts. r²SCAN relaxed 3 of those forms, mostly the likeliest to be lowest. The perfect crystal, in a cell of 96 sites, was searched likewise. Throughout, the perfect crystal included, the guest replaces one Ni atom. It may prefer another sort of site, which isn't compared here. A guest beside a vacancy wasn't tried, and a large one may lie lower there. Nor was it tried on the sites of the TiN or inside that, where it may lie lower. Relaxations ran to 0.015 eV/Å, looser than the program's default, on 4 k-points with a Gaussian smearing of 0.25 eV. Each energy is a single point on 27 k-points, at a smearing of 0.15 eV, with a search for lower electronic states, extrapolated to no smearing. In those the program solves a few k-points and interpolates to the rest, which isn't its default, and the search's trials take a coarser mesh. The other cells' meshes are about as dense. The other methods are such single points on r²SCAN's lowest structures, scaled to their own volume of NiSi2: PBEsol (480 eV, lengths × 1.0007) and RPBE (480 eV, lengths × 1.0174). Neighbours are an element's atoms up to 1.25 times as far as its nearest. A segregation energy is a form's energy less that of the guest's lowest form in the perfect crystal, so a negative one means that the interface binds it. Whether the guest would dissolve or precipitate isn't tested.", "known_errors": "In our tests on 6 cases at interfaces, twice the area moved the lowest segregation energy by 0.04 eV on average (8% of the mean size, and at most 0.11 eV), and the change in the work of separation by 0.07 eV on average (8% of the mean size, and at most 0.18 eV). Harder searches on other potentials found a form over 0.05 eV lower, in the bulk or at the interface, in none of 20 random cases, and on the faces in 4 of 20. None of those tests had a compound wire or SiO2. ", "lab_check": "Too few measurements could be compared to pass or fail our segregation energies at interfaces. Against the only one, a loosely measured enthalpy at Al's interface with Al₂O₃, r²SCAN bound the guest too weakly, by 57% of the measured size.", "clean_interface": {"method": "r²SCAN", "surface_cells_of_wire_and_partner": [7, 12], "angle_between_their_shortest_lattice_vectors_deg": 10.9, "wire_strain_percent": 0, "partner_principal_strains_percent": [-2.8, -2.8], "wire_thickness_A": 16.0, "partner_thickness_A": 9.5, "wire_atoms_in_a_full_layer": 21, "wire_atoms_added_at_the_interface": 0, "wires_outer_layers": [{"atoms": 21, "spacing_from_the_partners_first_layer_A": 2.79}], "pairs_across_the_interface": {"Ni-N": {"shortest_A": 3.99}, "Ni-Ti": {"shortest_A": 2.99, "within_3.41_A": {"pairs_per_nm2": 13.7, "mean_A": 3.09}}, "Si-N": {"shortest_A": 3.36}, "Si-Ti": {"shortest_A": 2.43, "within_3.25_A": {"pairs_per_nm2": 27.3, "mean_A": 2.75}}}, "a_layer_of_the_wire": "It has 3 planes, over which its values are means. The outermost plane is 2.09 Å from the partner's first layer.", "work_of_separation_J_m2": 3.46, "work_of_adhesion_against_a_perfect_face_J_m2": 3.46, "work_of_parting_one_layer_within_the_wire_J_m2": 2.17, "found_by": "learned potentials' searches over translations and the number of the wire's formula units, with the lowest forms relaxed in r²SCAN. The orientation and termination were chosen, and the interface was kept sharp."}, "in_the_perfect_crystal": [{"form": "in place of Ni", "r²SCAN": {"site_without_the_guest": {"neighbours": "8 Si at a mean 2.33 Å", "Voronoi_volume_A3": 11.0}, "guest_to_neighbours_A": {"Si": [2.44, 2.44, 2.44, 2.44, 2.44, 2.44, 2.44, 2.44]}, "guest_Voronoi_volume_A3": 12.5, "largest_move_of_the_host_A": 0.11, "guest_Bader_charge_e": -1.25}}], "at_the_interface": [{"form": "in place of Ni, 0.9 Å from the plane (the roomiest site)", "such_places_per_nm2": 3.41, "r²SCAN": {"site_without_the_guest": {"neighbours": "7 Si at a mean 2.37 Å and 4 Ti at a mean 3.41 Å", "Voronoi_volume_A3": 12.9}, "guest_off_that_site_A": 0.9, "guest_to_neighbours_A": {"Si": [2.3, 2.37, 2.49, 2.63], "Ti": [2.46, 2.49, 2.97]}, "guest_Voronoi_volume_A3": 14.8, "largest_move_of_the_host_A": 0.62, "guest_Bader_charge_e": -1.51, "segregation_energy_eV": -1.73}}, {"form": "in place of Ni, 0.7 Å from the plane", "such_places_per_nm2": 1.14, "r²SCAN": {"site_without_the_guest": {"neighbours": "7 Si at a mean 2.35 Å and 3 Ti at a mean 3.11 Å", "Voronoi_volume_A3": 12.0}, "guest_off_that_site_A": 0.92, "guest_to_neighbours_A": {"Si": [2.32, 2.32, 2.33], "Ti": [2.5, 2.5, 2.5]}, "guest_Voronoi_volume_A3": 13.4, "largest_move_of_the_host_A": 0.17, "guest_Bader_charge_e": -1.84, "segregation_energy_eV": -1.18}}, {"form": "in place of Ni, 2.0 Å from the plane (the tightest site)", "such_places_per_nm2": 3.41, "r²SCAN": {"site_without_the_guest": {"neighbours": "7 Si at a mean 2.28 Å and 1 Ti at a mean 3.03 Å", "Voronoi_volume_A3": 11.2}, "guest_to_neighbours_A": {"Si": [2.3, 2.34, 2.37, 2.4, 2.4, 2.51, 2.68], "Ti": [2.96]}, "guest_Voronoi_volume_A3": 13.2, "largest_move_of_the_host_A": 0.29, "guest_Bader_charge_e": -1.59}}], "lowest_form": {"segregation_energy_eV": {"r²SCAN": -1.73, "PBEsol": -1.61, "RPBE": -1.5}, "agreement": "The methods agree on the sign. In r²SCAN, PBEsol and RPBE the interface binds the guest. They span 0.23 eV, or 13% of the largest."}, "structure": {"about": "The lowest form at the interface, relaxed in r²SCAN, in Å, from the guest outwards. The interface is normal to z.", "cell": [[9.52, 3.298, 0.0], [-7.616, 6.596, 0.0], [0.0, 0.0, 25.485]], "atoms": "P 0.00 0.00 0.00; Si -0.19 -1.62 -1.62; Si 1.66 1.68 -0.12; Ti 1.36 0.02 2.05; Si -2.46 -0.36 -0.09; Ti -1.41 0.56 1.98; Si 2.45 -0.95 0.09; Ti -0.54 -2.20 1.92; Si -0.50 3.05 -0.16; Si -2.05 1.77 -1.90; Si -0.28 0.75 -3.26; N 0.13 1.13 3.19; Ni -2.13 -2.58 -0.75; Ni 1.79 -2.70 -1.14; Ti 0.49 2.77 2.03; Si -0.11 -3.68 -0.18; N 1.07 -1.67 3.11; N -1.78 -1.10 3.12; Ni 3.66 0.73 -0.82; Ti 2.34 -2.77 1.89; Ti -3.34 -1.72 1.93; Ni -3.98 0.75 -1.23; Ni -0.28 -1.51 -3.96; Si 3.62 -1.50 -1.91; Ni 1.62 4.00 -0.81; N 2.99 0.53 3.19; Ti -0.20 -0.56 4.36; Ti 3.30 2.14 2.00; N -2.72 1.68 3.06; Ti -2.36 3.34 1.84; Si 1.68 -2.62 -3.37; Si -2.17 -2.61 -3.16; Si -4.04 -1.53 -1.72; Ti 4.23 -0.54 2.01; Ti -4.24 1.04 1.80; Ni 1.62 1.77 -4.11; Si 3.49 0.74 -3.17; Si -3.98 2.84 -0.23; Ti 1.73 1.66 4.37; N 2.08 3.29 3.15; Ti -1.16 2.22 4.34; N -0.80 -3.85 3.11; N -0.82 3.87 3.13; Ni -2.18 1.81 -4.26; Si 1.62 -0.41 -4.84; Ti 2.67 -1.12 4.35; Ti -3.04 0.00 4.31; Si 1.63 3.90 -3.17; Si -2.13 -0.42 -4.85; Si -4.06 0.71 -3.45; N 3.94 -2.21 3.08; Ti 0.78 -3.30 4.32; Si 5.50 -0.53 -0.19; Ti -2.07 -2.75 4.35; N -4.60 -0.57 3.09; Ni 3.55 -1.47 -4.16; Si -0.23 2.90 -4.86; Si -5.76 -0.13 -0.19; N 1.40 -0.02 5.60; N -1.48 0.55 5.60; Ni -4.04 -1.54 -4.06; N -0.51 -2.20 5.62; Si -0.27 -3.72 -4.82; Ni 5.44 -2.63 -1.21; Ti 0.79 4.41 4.33; N 0.44 2.77 5.59; Ti 4.60 1.09 4.35; Ti -3.99 2.74 4.29; Si -5.97 1.74 -1.82; Si -0.25 -1.56 -6.35; N 5.88 -0.03 3.13; N 2.36 -2.76 5.60; N -5.56 2.16 3.05; N -3.35 -1.65 5.61; Si 1.67 1.75 -6.40; N 3.33 2.21 5.59; Ti 0.12 1.10 6.83; N -2.42 3.30 5.60; Si 5.45 -2.63 -3.44; Si -4.10 2.89 -4.87; Si -2.12 1.76 -6.50; N 4.28 -0.57 5.61; N -4.30 1.11 5.60; Ti 1.07 -1.67 6.88; Ti 5.53 -1.65 4.33; Ti -1.78 -1.10 6.91; Ti -5.86 0.56 4.32; Si 5.46 -0.41 -4.86; Ni 1.62 -0.46 -7.18; Ti 7.15 -1.09 1.88; Ti 3.01 0.54 6.83; Ni -2.12 -0.45 -7.18; Ni -6.02 1.76 -4.13; Si 3.55 -1.53 -6.44; Ti -2.72 1.65 6.88; Ti -7.15 1.61 1.95; Si -5.98 -0.46 -4.83; Si -4.02 -1.57 -6.39; Si 7.41 -1.47 -1.68; Ni -0.21 2.89 -7.20; Ti 2.04 3.32 6.83; Ti -0.83 3.88 6.88; Ti -0.82 -3.83 6.91; Si -0.23 0.67 -7.98; Ni -0.23 -3.75 -7.17; N -0.21 -0.52 8.10; Ti 3.95 -2.20 6.89; Ti -4.60 -0.54 6.88; N 1.72 1.66 7.97; N -1.14 2.23 8.07; Ni 7.37 -1.48 -4.03; Si 1.67 -2.66 -7.96; N 2.65 -1.11 8.07; Si -2.14 -2.66 -7.90; N -3.05 0.01 8.14; Ni -4.07 2.85 -7.17; Si 3.55 0.62 -7.97; N 0.77 -3.28 8.14; N -2.09 -2.74 8.18; Si -5.96 1.72 -6.42; Si -4.04 0.64 -7.94; Ni 5.46 -0.47 -7.19; Si 1.71 3.93 -7.97; Ti 5.86 0.01 6.92; Ti -5.58 2.21 6.88; N 7.12 -1.09 5.61; Ti 1.40 0.05 9.11; N -7.15 1.67 5.60; N 0.80 4.42 8.10; Ni -5.92 -0.49 -7.18; N 4.57 1.08 8.10; Ti -1.50 0.61 9.25; N -3.99 2.76 8.11; Ti 0.49 2.74 9.11; Ti -0.50 -2.14 9.35; Si 1.67 -0.49 -9.52; Si -2.11 -0.48 -9.50; Si 7.38 -1.53 -6.37; Ti 3.27 2.18 9.11; Si -0.19 2.82 -9.53; N 5.53 -1.65 8.14; N -5.87 0.55 8.07; Si 5.47 -2.67 -7.96; Ti 2.38 -2.72 9.36; Ti -3.41 -1.66 9.35; Ti 4.24 -0.60 9.25; Ti -2.41 3.27 9.36; Si -0.19 -3.80 -9.50; Ni -0.20 0.64 -10.32; Ti -4.34 1.13 9.36; Si -4.03 2.81 -9.49; Ni -2.11 -2.70 -10.17; Ni 1.72 -2.70 -10.28; Ni 3.56 0.58 -10.31; Si 5.48 -0.51 -9.51; Ni -4.02 0.63 -10.27; Si -0.22 -1.60 -10.96; Ni 1.74 3.88 -10.31; Ni -2.14 3.87 -10.27; Si -5.92 -0.52 -9.51; Si -2.11 1.68 -11.11; Si 1.70 1.69 -11.22; Si 1.72 -0.69 11.38; Si -2.05 -0.71 11.37; Si -0.32 2.84 11.38; Si -4.01 -1.61 -10.96; Ti -7.10 1.67 9.25; Si 3.61 -1.61 -11.11; Ti 7.16 -1.12 9.35; Si -0.35 -3.79 11.37; Ni 1.72 1.66 11.84; Ni -2.13 1.61 12.04; Si -3.99 2.76 11.41; Ni -0.18 -1.68 12.30; Ni 3.68 -1.65 12.04; Si 5.65 -0.43 11.37; Si -5.92 1.70 -11.11; Si -0.18 0.57 -12.69; Si -5.76 -0.47 11.38; Si -2.09 -2.74 -12.47; Si 1.74 -2.74 -12.60; Ni -3.96 -1.62 12.30; Si 3.61 0.55 -12.69; Si -4.00 0.58 -12.60; Si 7.41 -1.60 -10.96; Si -2.10 3.84 -12.60; Si 1.73 3.85 -12.69; Ni -5.92 1.72 12.04; Ni 7.40 -1.62 12.30"}, "run_times": ["relaxations with the learned potential PET-MAD, which propose the guest's sites, 2 runs (96 to 189 atoms): 67 to 310 s each on 16 vCPUs (Intel Xeon).", "r²SCAN relaxation, 7 runs (96 to 189 atoms): 94 to 1,692 s each on 8 vCPUs (AMD EPYC, Intel Xeon).", "r²SCAN single point, with a search for lower electronic states, in the DFT code, 2 runs (96 atoms): 442 to 1,199 s each on 8 vCPUs (AMD EPYC, Intel Xeon).", "PBEsol stresses of the perfect crystal, for its lattice, in the DFT code (3 atoms): 6 s on 16 vCPUs (AMD EPYC).", "PBEsol single point, with a search for lower electronic states, in the DFT code, 2 runs (96 atoms): 180 to 231 s each on 8 vCPUs (AMD EPYC).", "RPBE stresses of the perfect crystal, for its lattice, in the DFT code (3 atoms): 6 s on 16 vCPUs (AMD EPYC).", "RPBE single point, with a search for lower electronic states, in the DFT code, 2 runs (96 atoms): 273 to 277 s each on 8 vCPUs (AMD EPYC).", "r²SCAN single point, with a search for lower electronic states, in the DFT code, 4 runs (189 atoms): 1,089 to 1,542 s each on 16 vCPUs (AMD EPYC, Intel Xeon, Intel Xeon 6975P-C).", "PBEsol single point, with a search for lower electronic states, in the DFT code (189 atoms): 827 s on 16 vCPUs (Intel Xeon 6975P-C).", "PBEsol single point, with a search for lower electronic states, in the DFT code (189 atoms): 32 s on one H200.", "RPBE single point, with a search for lower electronic states, in the DFT code (189 atoms): 917 s on 16 vCPUs (Intel Xeon).", "RPBE single point, with a search for lower electronic states, in the DFT code (189 atoms): 36 s on one H200."]}